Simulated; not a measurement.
{"series": "Y on Ge's site in different crystals", "what_changes": "the host, in order of its band gap", "about": "These values are gathered from the members' own records, and the series may have further members that aren't given here. A pair of members is compared in the methods that have both. The methods disagree on it if two put it in opposite orders, each by more than any stated margin, and it's otherwise too close to tell if one is within that margin. Signs are counted likewise. A percentage is null where the mean size is within the margin. Agreement between methods doesn't show that they're right.", "quantities": [{"quantity": "the donor level, at which it stops being positive, in eV below the conduction-band bottom", "methods_and_checks": ["Each member is one guest atom in a supercell at one k-point, corrected for the cell's size, and usually by a larger cell in r²SCAN, which in narrow gaps has four. With VASP its structures were searched for in PBEsol and relaxed in r²SCAN, with rVV10 where that is named. The hybrids HSE06 and DD-RSH-CAM, in our DFT code, start mainly from those and from each other's, and r²SCAN's levels are set against HSE06's band edges, so the three aren't independent. Spin–orbit coupling is left out. Where an element has several sites, members may be on different ones. A value that isn't settled is left out, and the members' own records have further doubts. On 104 measured levels r²SCAN was 14% of the gap off on average, which passed our mark. It missed on 3d metals on a site and in Ge. On 105 measured levels HSE06 was 13% of the gap off on average, which passed our mark. It missed on 3d metals on a site, on interstitials and in Ge. On 98 measured levels DD-RSH-CAM was 16% of the gap off on average, which passed our mark. It missed on 3d metals on a site, on interstitials, in Ge, on single acceptors, on interstitial hydrogen and on 3d metals. The tests of the method as it's run here weren't blind: the calculation, and our rules for which values count, were refined after results on those cases had been seen, though nothing was fitted to them. In earlier blind tests against measurement, all three passed our mark on hydrogen and missed it on single donors, and r²SCAN passed it on 3d metals and missed it on single acceptors. A level in the gap is never negative, so the tally of signs says nothing here."], "members": [{"member": "Ge (Fd-3m)", "note": "It is (+1/−1) in r²SCAN. None was found in HSE06 and DD-RSH-CAM.", "r²SCAN": 0.71}, {"member": "GeTe (R3m)", "note": "A hydrogen-like model gives it in each method.", "r²SCAN+rVV10": 0.0, "HSE06": 0.0, "DD-RSH-CAM": 0.0}, {"member": "GeSi3 (P-4m2)", "note": "None is counted, though there may be one, in each method."}, {"member": "GeSi (F-43m)", "note": "It isn't settled in r²SCAN.", "HSE06": 0.92, "DD-RSH-CAM": 0.84}, {"member": "GeSe (Pnma)", "note": "A hydrogen-like model gives it in each method.", "r²SCAN+rVV10": 0.01, "HSE06": 0.01, "DD-RSH-CAM": 0.01}, {"member": "Ge4Se3S (P-1)", "note": "A hydrogen-like model gives it in each method.", "r²SCAN+rVV10": 0.01, "HSE06": 0.01, "DD-RSH-CAM": 0.01}, {"member": "Ge4SeS3 (P-1)", "note": "A hydrogen-like model gives it in each method.", "r²SCAN+rVV10": 0.03, "HSE06": 0.03, "DD-RSH-CAM": 0.03}, {"member": "GeSe2 (I-42d)", "note": "It is (+1/−1) in each method.", "r²SCAN+rVV10": 1.8, "HSE06": 1.76, "DD-RSH-CAM": 1.98}, {"member": "GeO2 (P3_121)", "note": "It is (+1/−1) in HSE06. It is (+3/0) in DD-RSH-CAM. It isn't settled in r²SCAN. It was also given starting structures that our other runs suggested, which other members may have lacked.", "HSE06": 3.66, "DD-RSH-CAM": 4.9}], "agreement": {"margin": 0.05, "all methods": {"on_each_member's_sign": {"agree": 3, "disagree": 0, "too_close_to_tell": 4}, "on_each_pair's_order": {"agree": 15, "disagree": 0, "too_close_to_tell": 6}}, "DD-RSH-CAM against HSE06": {"on_each_member's_sign": {"agree": 3, "disagree": 0, "too_close_to_tell": 4}, "on_each_pair's_order": {"agree": 15, "disagree": 0, "too_close_to_tell": 6}, "mean_difference": 0.197, "mean_absolute_difference_as_percent_of_the_mean_size": 24.1, "mean_absolute_difference_in_changes_between_members_as_percent_of_their_mean_size": 28.6}, "r²SCAN+rVV10 against HSE06": {"on_each_member's_sign": {"agree": 1, "disagree": 0, "too_close_to_tell": 4}, "on_each_pair's_order": {"agree": 4, "disagree": 0, "too_close_to_tell": 6}, "mean_difference": 0.008, "mean_absolute_difference_as_percent_of_the_mean_size": 2.2, "mean_absolute_difference_in_changes_between_members_as_percent_of_their_mean_size": 2.3}}}, {"quantity": "the acceptor level, at which it turns negative, in eV above the valence-band top", "methods_and_checks": ["Each member is one guest atom in a supercell at one k-point, corrected for the cell's size, and usually by a larger cell in r²SCAN, which in narrow gaps has four. With VASP its structures were searched for in PBEsol and relaxed in r²SCAN, with rVV10 where that is named. The hybrids HSE06 and DD-RSH-CAM, in our DFT code, start mainly from those and from each other's, and r²SCAN's levels are set against HSE06's band edges, so the three aren't independent. Spin–orbit coupling is left out. Where an element has several sites, members may be on different ones. A value that isn't settled is left out, and the members' own records have further doubts. On 104 measured levels r²SCAN was 14% of the gap off on average, which passed our mark. It missed on 3d metals on a site and in Ge. On 105 measured levels HSE06 was 13% of the gap off on average, which passed our mark. It missed on 3d metals on a site, on interstitials and in Ge. On 98 measured levels DD-RSH-CAM was 16% of the gap off on average, which passed our mark. It missed on 3d metals on a site, on interstitials, in Ge, on single acceptors, on interstitial hydrogen and on 3d metals. The tests of the method as it's run here weren't blind: the calculation, and our rules for which values count, were refined after results on those cases had been seen, though nothing was fitted to them. In earlier blind tests against measurement, all three passed our mark on hydrogen and missed it on single donors, and r²SCAN passed it on 3d metals and missed it on single acceptors. A level in the gap is never negative, so the tally of signs says nothing here."], "members": [{"member": "Ge (Fd-3m)", "note": "It is (+1/−1) in r²SCAN. A spread carrier makes it less sure in HSE06 and DD-RSH-CAM.", "r²SCAN": 0.05, "HSE06": 0.07, "DD-RSH-CAM": 0.04}, {"member": "GeTe (R3m)", "note": "None is counted, though there may be one, in each method."}, {"member": "GeSi3 (P-4m2)", "note": "A spread carrier makes it less sure in HSE06 and DD-RSH-CAM.", "r²SCAN": 0.14, "HSE06": 0.28, "DD-RSH-CAM": 0.25}, {"member": "GeSi (F-43m)", "r²SCAN": 0.32, "HSE06": 0.23, "DD-RSH-CAM": 0.22}, {"member": "GeSe (Pnma)", "note": "None is counted, though there may be one, in each method."}, {"member": "Ge4Se3S (P-1)", "note": "None is counted, though there may be one, in each method."}, {"member": "Ge4SeS3 (P-1)", "note": "None is counted, though there may be one, in each method."}, {"member": "GeSe2 (I-42d)", "note": "It is (+1/−1) in each method.", "r²SCAN+rVV10": 0.58, "HSE06": 0.68, "DD-RSH-CAM": 0.87}, {"member": "GeO2 (P3_121)", "note": "It is (+1/−1) in HSE06. It rests on a trapped carrier's orbital in r²SCAN. It was also given starting structures that our other runs suggested, which other members may have lacked.", "r²SCAN": 2.45, "HSE06": 1.92, "DD-RSH-CAM": 3.71}], "agreement": {"margin": 0.05, "all methods": {"on_each_member's_sign": {"agree": 4, "disagree": 0, "too_close_to_tell": 1}, "on_each_pair's_order": {"agree": 9, "disagree": 0, "too_close_to_tell": 1}}, "DD-RSH-CAM against HSE06": {"on_each_member's_sign": {"agree": 4, "disagree": 0, "too_close_to_tell": 1}, "on_each_pair's_order": {"agree": 9, "disagree": 0, "too_close_to_tell": 1}, "mean_difference": 0.382, "mean_absolute_difference_as_percent_of_the_mean_size": 64.5, "mean_absolute_difference_in_changes_between_members_as_percent_of_their_mean_size": 93.0}, "r²SCAN against HSE06": {"on_each_member's_sign": {"agree": 3, "disagree": 0, "too_close_to_tell": 1}, "on_each_pair's_order": {"agree": 5, "disagree": 0, "too_close_to_tell": 1}, "mean_difference": 0.115, "mean_absolute_difference_as_percent_of_the_mean_size": 31.2, "mean_absolute_difference_in_changes_between_members_as_percent_of_their_mean_size": 37.9}}}, {"quantity": "formation energy from the elements at 0 K, with the Fermi level in mid-gap, in eV", "methods_and_checks": ["The guest comes from its element at 0 K, and any atom that it replaces returns to its own, so no compound limits their chemical potentials. The Fermi level is in the middle of HSE06's gap, and each method has its own lowest charge there. The elements have r²SCAN's structures and magnetic orders in each method, but for weak moments and moves worth under 0.05 eV, and any change that r²SCAN found in a larger supercell is added in each. Unless it's noted otherwise, the r²SCAN and rev-vdW-DF2 values are VASP's, shifted by our DFT code's difference from it on single points in r²SCAN. The HSE06 value comes from the same code and supercells as its levels, with no dispersion forces. The rev-vdW-DF2 value comes from single points in VASP on r²SCAN's structures and spins, at each charge within 0.5 eV of the lowest in r²SCAN. HSE06's and rev-vdW-DF2's formation energies haven't been checked against measurements."], "members": [{"member": "Ge (Fd-3m)", "note": "HSE06's value rests on elemental Y, and a hybrid is poorly suited to a metal with partly filled d bands.", "r²SCAN": 1.21, "HSE06": 1.31, "rev-vdW-DF2": 0.74}, {"member": "GeTe (R3m)", "note": "HSE06's value rests on elemental Y, and a hybrid is poorly suited to a metal with partly filled d bands.", "r²SCAN+rVV10": -2.95, "HSE06": -2.95, "rev-vdW-DF2": -2.34}, {"member": "GeSi3 (P-4m2)", "note": "HSE06's value rests on elemental Y, and a hybrid is poorly suited to a metal with partly filled d bands.", "r²SCAN": 2.3, "HSE06": 2.28, "rev-vdW-DF2": 2.02}, {"member": "GeSi (F-43m)", "note": "HSE06's value rests on elemental Y, and a hybrid is poorly suited to a metal with partly filled d bands.", "r²SCAN": 2.13, "HSE06": 2.13, "rev-vdW-DF2": 1.71}, {"member": "GeSe (Pnma)", "note": "HSE06's value rests on elemental Y, and a hybrid is poorly suited to a metal with partly filled d bands.", "r²SCAN+rVV10": -3.74, "HSE06": -3.71, "rev-vdW-DF2": -3.19}, {"member": "Ge4Se3S (P-1)", "note": "HSE06's value rests on elemental Y, and a hybrid is poorly suited to a metal with partly filled d bands.", "r²SCAN+rVV10": -3.85, "HSE06": -3.8, "rev-vdW-DF2": -3.21}, {"member": "Ge4SeS3 (P-1)", "note": "HSE06's value rests on elemental Y, and a hybrid is poorly suited to a metal with partly filled d bands.", "r²SCAN+rVV10": -3.97, "HSE06": -3.91, "rev-vdW-DF2": -3.32}, {"member": "GeSe2 (I-42d)", "note": "HSE06's value rests on elemental Y, and a hybrid is poorly suited to a metal with partly filled d bands.", "r²SCAN+rVV10": -2.87, "HSE06": -2.69, "rev-vdW-DF2": -2.43}, {"member": "GeO2 (P3_121)", "note": "HSE06's value rests on elemental Y, and a hybrid is poorly suited to a metal with partly filled d bands. It was also given starting structures that our other runs suggested, which other members may have lacked.", "r²SCAN": -2.27, "HSE06": -1.99, "rev-vdW-DF2": -2.43}], "agreement": {"margin": 0.1, "all methods": {"on_each_member's_sign": {"agree": 9, "disagree": 0}, "on_each_pair's_order": {"agree": 32, "disagree": 0, "too_close_to_tell": 4}}, "rev-vdW-DF2 against HSE06": {"on_each_member's_sign": {"agree": 9, "disagree": 0}, "on_each_pair's_order": {"agree": 32, "disagree": 0, "too_close_to_tell": 4}, "mean_difference": 0.0978, "mean_absolute_difference_as_percent_of_the_mean_size": 17.2, "mean_absolute_difference_in_changes_between_members_as_percent_of_their_mean_size": 19.8}, "r²SCAN+rVV10 against HSE06": {"on_each_member's_sign": {"agree": 5, "disagree": 0}, "on_each_pair's_order": {"agree": 8, "disagree": 0, "too_close_to_tell": 2}, "mean_difference": -0.064, "mean_absolute_difference_as_percent_of_the_mean_size": 1.9, "mean_absolute_difference_in_changes_between_members_as_percent_of_their_mean_size": 11.9}, "r²SCAN against HSE06": {"on_each_member's_sign": {"agree": 4, "disagree": 0}, "on_each_pair's_order": {"agree": 6, "disagree": 0}, "mean_difference": -0.09, "mean_absolute_difference_as_percent_of_the_mean_size": 5.2, "mean_absolute_difference_in_changes_between_members_as_percent_of_their_mean_size": 7.3}}}]}